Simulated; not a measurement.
{"formula": "NiFe2O4", "space_group": "P4_122", "property": "magnetic ground state among collinear orders", "method": {"name": "r²SCAN+U (U = 2.4 eV on Ni and 2.5 eV on Fe)", "program": "dft", "known_error": "On oxides and halides with a U in our tests, it told rightly whether a magnet has a net moment or is an antiferromagnet in 158 of 184, missed measured ordered moments by 0.3 μB on average, and gave an order to 10 of 11 that really have none. Its competing phases and elements may have used any of our builds. Put on one zero, their energies agreed within 0.13 meV per atom in nine of ten, but about one magnetic run in fifty ended in another state."}, "notes": ["The moments are spins alone, and a site's is that within a sphere whose radius is about 0.4 of its atom's shortest bond.", "A label such as Fe1 counts that element's sites, in the structure's order.", "In our tests on oxides, the gap in r²SCAN with a U missed measured ones by 0.5 eV on average, and was about as often too wide as too narrow."], "caution": "Some of these results are doubtful; see the notes after them.", "structure": {"cell": {"a": 5.909, "c": 8.357}, "sites": [["Ni", "4a", 0, 0.2478, 0], ["Fe", "4b", 0.5, 0.2424, 0], ["Fe", "4c", 0.2503, 0.2503, 0.375], ["O", "8d", 0.0118, 0.2548, 0.753], ["O", "8d", 0.2555, 0.4889, 0.9916]], "relaxed_in": "r²SCAN+U (U = 2.4 eV on Ni and 2.5 eV on Fe)", "starting_structure": "a calculated one from the Open Quantum Materials Database"}, "values": {"magnetic_order": "ferrimagnetic", "kind_of_order_is_decided_in_this_method": true, "net_moment_μB_per_formula_unit": 2.0, "magnetisation_T": 0.32, "site_moments_μB": {"Ni": 1.65, "Fe1": 3.94, "Fe2": -3.73, "O1": 0.04, "O2": 0.08}, "list_of_orders": [{"order": "the ground state's order (spins opposed in none of the Ni–Ni pairs at 2.95 Å, none of the Fe1–Ni pairs at 2.97 Å and all of the Fe1–Fe2 pairs at 3.45 Å)", "energy_meV_per_magnetic_atom": -200}, {"order": "spins opposed in all of the Ni–Ni pairs at 2.95 Å, half of the Fe1–Ni pairs at 2.97 Å and all of the Fe1–Fe2 pairs at 3.45 Å", "energy_meV_per_magnetic_atom": -166}, {"order": "spins opposed in none of the Ni–Ni pairs at 2.95 Å, all of the Fe1–Ni pairs at 2.97 Å and all of the Fe1–Fe2 pairs at 3.45 Å", "energy_meV_per_magnetic_atom": -134}, {"order": "Fe opposed to Ni (spins opposed in none of the Ni–Ni pairs at 2.95 Å, all of the Fe1–Ni pairs at 2.97 Å and none of the Fe1–Fe2 pairs at 3.45 Å)", "energy_meV_per_magnetic_atom": -62}, {"order": "parallel spins", "energy_meV_per_magnetic_atom": 0}]}, "measured": ["Measured on NiFe2O4 (Fd-3m): ordered moment 2.22 μB (for Ni, octahedral site, neutron diffraction).", "Measured on NiFe2O4 (inverse spinel, Fd-3m): ordered moment 2.22 μB (for Ni, neutron diffraction).", "Measured on NiFe2O4 (spinel, Fd-3m): saturation magnetisation 0.34 T (298 K).", "Measured on NiFe2O4 (spinel, Fd-3m): saturation magnetisation 0.339 T (290 K).", "Measured on NiFe2O4 (inverse spinel, Fd-3m): saturation moment per atom 0.343 μB (0 K).", "Measured on NiFe2O4 (inverse spinel, Fd-3m): saturation moment per atom 0.329 μB (0 K).", "Measured on NiFe2O4 (inverse spinel, Fd-3m): saturation moment per atom 0.329 μB (extrapolated to 0 K)."], "ground_state": {"method": "r²SCAN+U", "program": "dft", "energy_above_hull_meV_per_atom": 0}, "notes_on_the_results": {"notes": ["By their coarse meshes of k-points, the list's energies can be several meV off.", "Spins are parallel out to 3.00 Å, and opposed in all of the Fe1–Fe2 pairs at 3.43 Å and in all at 3.46 Å.", "This is the lowest state found from 60 collinear starts. The list's distances and energies, per Ni or Fe atom, are from rougher runs with fewer k-points, on the structure relaxed from parallel spins. With the two compared states relaxed and with the full k-points, this state lies 208 meV per Ni or Fe atom below parallel spins. The list leaves out further states, from −132 up."]}}